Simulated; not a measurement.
{"formula": "Ba3CdSb2O9", "space_group": "P-3m1", "property": "refractive index and optical absorption", "method": {"name": "r²SCAN by independent particles, moved to HSE06's gap, without excitons, local fields, phonons or spin–orbit coupling", "program": "dft", "known_error": "In our tests on 54 crystals with direct gaps over 1.2 eV, it missed the refractive index measured below the gap by 3% on average, while Abbe numbers were about a quarter too high, and absorption near the edge was often only half the measured."}, "notes": ["If p, d or f levels of Sb form a band edge, spin–orbit coupling mixes them, which can brighten a weak or forbidden transition, though not one that parity forbids.", "The onsets share the error of HSE06's gap. In our tests on 31 oxides and halides of Zn, Cd, Ga, In, Ge, Sn or Sb, HSE06's gap was nearly always narrower than the measured one, by 0.55 eV on average.", "The remaining notes are on the crystal's structure and ground state.", "The gap of an oxide of Zn, Cd, In or tetravalent Sn in r²SCAN is often half the real one."], "caution": "Some of these results are doubtful; see the notes after them.", "values": {"refractive_index_at_long_wavelengths": 2.03, "electronic_permittivity": 4.11, "refractive_index_at_589_nm": 2.13, "refractive_index_at_589_nm_by_polarisation": {"across c": 2.12, "along c": 2.13}, "birefringence_at_long_wavelengths": 0.017, "birefringence_at_589_nm": 0.003, "abbe_number": null, "onset_of_direct_absorption_at_1_per_μm_eV": 2.58, "onset_above_band_gap_eV": 0.64, "onset_of_direct_absorption_at_10_per_μm_eV": 4.91, "direct_absorption_at_589_nm_per_μm": 0.18, "efficiency_of_an_ideal_solar_cell_0.5_μm_thick_by_direct_absorption_percent": 12.0}, "structure": {"cell": {"a": 5.874, "c": 7.263}, "sites": [["Ba", "1a", 0, 0, 0], ["Ba", "2d", "1/3", "2/3", 0.3436], ["Cd", "1b", 0, 0, 0.5], ["Sb", "2d", "1/3", "2/3", 0.8351], ["O", "3e", 0.5, 0, 0], ["O", "6i", 0.175, 0.825, 0.6869]], "relaxed_in": "r²SCAN", "starting_structure": "a calculated one, made by putting other elements into a structure from the Materials Project or the Crystallography Open Database and relaxing it with the learned potential PET-OMat"}, "ground_state": {"method": "r²SCAN", "program": "dft", "energy_above_hull_meV_per_atom": 7, "magnetic_order": "none"}, "notes_on_the_results": {"notes": ["Every transition is moved up by 0.88 eV, which makes the least direct gap 2.10 eV, as in HSE06. The band gap in HSE06 is 1.94 eV, and without phonons nothing is absorbed between the two.", "The transition across r²SCAN's least direct gap, at Γ, is weak: its Kane energy 2|p|²/m is 0.46 eV, as a mean over polarisations (0.69 across c and 0.00 along c). That is summed over the 4 transitions within about 0.03 eV of the lowest. The first transition at that point whose mean Kane energy is 1 eV or more lies 0.49 eV higher.", "Direct absorption that is under 1 per μm, but can still matter in a thick piece, begins at the least direct gap of 2.10 eV.", "The polarisations' onsets lie close together: their spread, from where one reaches 1 per μm to where all do, is 0.07 eV.", "Up to 9 eV, the mean ε₂, smoothed by 0.1 eV, has a peak of 0.91 at 4.4 eV.", "Light of 589 nm lies above the direct gap, so the index there is the real part of a complex one, which we haven't tested and which can change fast with the wavelength. The mean index rises by 0.0770 from 656 to 486 nm, for an Abbe number of 14.6, which doesn't count, since the crystal absorbs at or near those wavelengths.", "Sunlight (AM1.5G) offers 15.9 mA/cm² above the band gap of 1.94 eV, of which a film 500 nm thick on a mirror, with no reflection at its front, absorbs 8.0 by direct transitions. With only the radiative loss of a perfect absorber with that gap, a film's efficiency would be 12.0%.", "The remaining notes are on the crystal's structure and ground state.", "The crystal lies 7 meV per atom above another structure of this formula, one built by analogy with a form of Ba₃MnSb₂O₉, in space group C2/c."]}, "run_times": {"this_property": ["HSE06 single point with band energies (15 atoms, 100 k-points, bands at 4 k-points): 54 s on 16 vCPUs (Intel Xeon).", "r²SCAN single point with independent-particle optics (15 atoms, 100 k-points, 129 bands, k·p interpolation between the k-points): 28 s on 4 vCPUs (AMD EPYC).", "r²SCAN single point with independent-particle optics (15 atoms, 100 k-points, 1 k-point for the optics, 35 empty bands): 10 s on 4 vCPUs (AMD EPYC).", "Together these used 17 vCPU-minutes."]}}